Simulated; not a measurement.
{"material": "amorphous Zr₉₁Al₉ oxynitride with 23% N", "family": "amorphous high-κ oxides", "design": {"base": "Zr", "second": "Al", "second_percent": 9, "third": null, "third_percent": 0, "fourth": null, "fourth_percent": 0, "nitrogen": 23}, "nominal_atomic_percent": {"Al": 3.27, "N": 14.65, "O": 49.03, "Zr": 33.05}, "method": "One cell of this glass, which learned potentials quenched from the melt and DFT then relaxed. One cell's values scatter about the glass's. Springs kept the hot anions from pairing. So fast a quench leaves more disorder than a real glass has, and the composition may really crystallise or unmix. VASP then calculated the cells in r²SCAN+rVV10 at one k-point, without spin. A cell counts as relaxed if no force is over 0.15 eV/Å. A learned potential proposes how the ions follow a strain or a field, and directions in which it slides are pinned. That can leave one cell's modulus a fifth too high. The moduli are Voigt's averages, an upper bound. Neighbours are counted within 1.32 times the cation's usual distance to its three nearest anions, and their means are over the cations. The mean bond length averages each kind of bond's median. The formation energy is from the elements' crystals and molecules, whose runs had their own cutoff and k-meshes, with no correction. The electrons' responses are plain r²SCAN's. The spectrum is of independent electrons on a finer mesh, with the empty bands raised by HSE06's shift. Tauc's line is fitted where α is 30,000 to 200,000 per cm, and no gap is given where it ends well below the cells' lowest transitions. The index is at 633 nm, from ε∞ in a finite field, with that spectrum's dispersion.", "check_against_measurements": {"summary": "Against measurements on dense films and bulk glasses of oxides and oxynitrides, this method's mean error, and its root-mean-square error in a change, were: density 1% low and 5% (45 cases); Young's modulus 18% low and 21% (29 cases); index 1% high and 3% (34 cases); dielectric constant κ 3% low and 37% (76 cases); Tauc gap 13% low and 23% (31 cases, and 1 with no value). Over amorphous materials of all sorts, they were 1% high and 2% for 50 bond lengths, and 1% high and 13% for 53 coordination numbers. No formation energy or thermal conductivity was compared.", "properties": {"density": {"bar": "met", "least_change_taken_as_resolved": "12%"}, "Young's modulus": {"bar": "missed, with an error in a change of 21% (23% among films), against a bar of 11% and 64% for predicting no change", "least_change_taken_as_resolved": "26%"}, "refractive index": {"bar": "missed, with an error in a change of 4.1% among films, against a bar of 3.5% and 19% for predicting no change", "least_change_taken_as_resolved": "7%"}, "dielectric constant κ": {"bar": "missed, with an error in a change of 37% (45% among films), against a bar of 15% and 90% for predicting no change", "least_change_taken_as_resolved": "57%"}, "Tauc gap": {"bar": "missed, with an error in a change of 23%, against a bar of 9% and 39% for predicting no change", "least_change_taken_as_resolved": "26%"}, "mean bond length": {"bar": "missed, with an error in a change of 2.7% among films, against a bar of 2% and 22% for predicting no change", "least_change_taken_as_resolved": "4%"}, "mean coordination number": {"bar": "missed, with an error in a change of 13% (15% among films), against a bar of 10% and 69% for predicting no change", "least_change_taken_as_resolved": "17%"}}}, "known_limit": "In the comparison with measurements, five of nine films with much La or Zr had a calculated κ of 1.6 to 1.8 times the measured one, though two of LaLuO₃ had a third too little. So a rise in κ that comes from adding either may not be real.", "atoms_in_the_cell": {"Al": 3, "N": 15, "O": 50, "Zr": 34}, "density_g_per_cm3": 5.442, "youngs_modulus_gpa": 152.091, "mean_coordination": 6.027, "mean_bond_length_angstrom": 2.126, "formation_energy_ev_per_atom": -3.136, "static_dielectric_constant": 27.124, "refractive_index": 2.361, "tauc_gap_ev": 3.578, "bulk_modulus_gpa": 121.185, "shear_modulus_gpa": 58.912, "electronic_dielectric_constant": 5.281, "hse06_gap_between_levels_at_gamma_ev": 3.415, "failures": [], "structure_from_the_learned_potential": {"cubic_cell_side_angstrom": 10.834, "positions_angstrom": {"Al": [[5.792, 6.563, 5.215], [0.687, 7.526, 2.794], [10.218, 5.19, 10.466]], "N": [[2.473, 10.023, 4.334], [3.998, 3.705, 8.861], [5.484, 10.658, 0.317], [5.607, 2.08, 5.265], [0.128, 6.227, 3.964], [3.465, 5.043, 0.71], [6.801, 2.157, 10.603], [9.618, 5.904, 6.674], [3.087, 1.766, 3.361], [9.136, 0.931, 9.579], [0.817, 2.027, 1.47], [6.295, 6.027, 0.436], [8.477, 5.128, 4.272], [8.525, 3.301, 2.204], [9.182, 6.341, 9.294]], "O": [[3.128, 10.059, 1.632], [0.438, 0.887, 4.238], [8.604, 10.771, 4.06], [8.382, 2.369, 4.79], [1.293, 2.6, 8.869], [0.872, 5.642, 9.479], [6.652, 7.201, 8.888], [5.493, 10.405, 6.308], [2.648, 1.518, 6.297], [5.145, 7.146, 3.624], [4.157, 7.666, 0.598], [1.629, 6.381, 7.104], [5.674, 4.81, 5.026], [8.211, 7.877, 3.305], [8.902, 5.616, 0.893], [2.392, 7.301, 2.402], [3.317, 6.347, 8.917], [10.127, 8.845, 8.93], [2.142, 9.567, 7.122], [7.356, 9.805, 8.981], [5.851, 4.229, 2.232], [0.916, 0.144, 9.841], [3.856, 2.25, 0.774], [3.548, 0.427, 9.191], [10.69, 8.796, 3.782], [6.47, 1.663, 2.826], [5.942, 2.156, 8.041], [0.206, 7.493, 1.066], [10.451, 8.372, 6.324], [4.898, 7.654, 6.323], [10.656, 3.337, 3.884], [8.575, 8.963, 0.563], [0.115, 10.113, 1.66], [5.69, 5.326, 7.503], [9.594, 3.565, 10.011], [0.685, 4.861, 1.083], [7.284, 7.105, 6.098], [0.767, 3.924, 6.221], [0.091, 0.306, 6.98], [8.051, 3.813, 7.08], [5.025, 10.258, 3.574], [2.333, 4.315, 3.65], [4.507, 8.824, 8.598], [3.176, 4.346, 6.288], [2.733, 7.482, 5.096], [8.245, 1.245, 7.118], [7.092, 4.461, 9.424], [1.956, 8.455, 10.093], [7.961, 9.637, 6.438], [8.7, 0.512, 1.58]], "Zr": [[9.076, 9.476, 2.576], [9.201, 7.181, 4.958], [4.89, 6.013, 1.842], [4.836, 1.93, 9.765], [1.686, 0.344, 2.55], [10.819, 1.952, 10.397], [2.198, 4.442, 8.155], [7.257, 0.633, 5.516], [6.793, 3.463, 3.884], [7.866, 7.204, 10.582], [2.155, 6.555, 0.255], [9.437, 1.715, 3.1], [2.412, 3.44, 1.725], [1.874, 0.661, 8.098], [5.083, 5.503, 9.483], [7.29, 4.028, 0.714], [9.811, 4.882, 2.654], [4.894, 0.9, 2.041], [7.794, 5.731, 7.767], [1.806, 5.736, 5.069], [10.666, 7.039, 7.964], [7.552, 0.123, 10.783], [3.196, 7.83, 7.317], [7.884, 2.546, 8.762], [9.531, 4.043, 5.676], [0.753, 9.872, 5.47], [4.129, 0.557, 5.128], [6.326, 8.82, 7.424], [5.039, 3.574, 6.731], [1.664, 2.627, 4.767], [3.967, 9.455, 10.486], [9.169, 10.419, 7.941], [3.652, 8.673, 3.398], [0.187, 9.222, 10.687]]}}, "structure_relaxed_by_dft": {"cubic_cell_side_angstrom": 10.856, "positions_angstrom": {"Al": [[5.8, 6.586, 5.237], [0.708, 7.532, 2.782], [10.24, 5.199, 10.48]], "N": [[2.489, 10.047, 4.363], [4.021, 3.73, 8.894], [5.498, 10.663, 0.327], [5.621, 2.106, 5.29], [0.131, 6.232, 3.942], [3.467, 5.057, 0.738], [6.798, 2.165, 10.617], [9.64, 5.895, 6.699], [3.091, 1.769, 3.368], [9.145, 0.94, 9.604], [0.834, 2.03, 1.477], [6.32, 6.035, 0.44], [8.516, 5.133, 4.279], [8.556, 3.301, 2.204], [9.212, 6.362, 9.313]], "O": [[3.157, 10.078, 1.643], [0.444, 0.874, 4.236], [8.639, 10.787, 4.08], [8.392, 2.367, 4.798], [1.288, 2.606, 8.888], [0.873, 5.645, 9.502], [6.668, 7.223, 8.923], [5.508, 10.446, 6.344], [2.647, 1.524, 6.316], [5.156, 7.161, 3.645], [4.184, 7.649, 0.537], [1.633, 6.378, 7.123], [5.7, 4.831, 5.049], [8.226, 7.906, 3.325], [8.928, 5.623, 0.891], [2.419, 7.344, 2.395], [3.308, 6.361, 8.948], [10.151, 8.867, 8.921], [2.15, 9.586, 7.141], [7.366, 9.834, 9.006], [5.876, 4.249, 2.242], [0.894, 0.153, 9.858], [3.873, 2.254, 0.779], [3.535, 0.423, 9.215], [10.746, 8.814, 3.755], [6.462, 1.666, 2.848], [5.946, 2.165, 8.067], [0.233, 7.507, 1.051], [10.479, 8.355, 6.308], [4.91, 7.689, 6.331], [10.668, 3.328, 3.899], [8.631, 8.98, 0.554], [0.115, 10.151, 1.642], [5.696, 5.379, 7.521], [9.593, 3.573, 10.033], [0.675, 4.861, 1.078], [7.302, 7.116, 6.107], [0.769, 3.935, 6.204], [0.085, 0.285, 6.995], [8.017, 3.831, 7.075], [5.036, 10.287, 3.609], [2.315, 4.312, 3.67], [4.511, 8.84, 8.607], [3.194, 4.371, 6.323], [2.719, 7.497, 5.115], [8.259, 1.26, 7.132], [7.1, 4.481, 9.444], [1.962, 8.492, 10.112], [7.979, 9.66, 6.459], [8.696, 0.492, 1.601]], "Zr": [[9.11, 9.493, 2.582], [9.218, 7.163, 4.953], [4.905, 6.035, 1.846], [4.818, 1.939, 9.772], [1.693, 0.332, 2.555], [10.834, 1.962, 10.424], [2.214, 4.446, 8.179], [7.277, 0.631, 5.524], [6.789, 3.467, 3.903], [7.893, 7.217, 10.613], [2.164, 6.574, 0.233], [9.452, 1.711, 3.109], [2.435, 3.438, 1.746], [1.86, 0.655, 8.113], [5.107, 5.577, 9.508], [7.316, 4.026, 0.712], [9.872, 4.867, 2.637], [4.897, 0.886, 2.045], [7.806, 5.744, 7.786], [1.793, 5.738, 5.086], [10.692, 7.047, 7.973], [7.566, 0.128, 10.812], [3.198, 7.849, 7.326], [7.882, 2.564, 8.775], [9.536, 4.04, 5.687], [0.748, 9.875, 5.474], [4.147, 0.576, 5.152], [6.337, 8.853, 7.44], [5.06, 3.613, 6.761], [1.651, 2.613, 4.782], [3.972, 9.47, 10.497], [9.178, 10.454, 7.96], [3.665, 8.689, 3.434], [0.172, 9.24, 10.698]]}}, "run_times": ["melt and quench on the learned potential PET-MAD-S 1.6 (with VASP's single points, to correct its pressure), 6 runs (99 to 102 atoms): 6,214 to 12,239 s each on 4 vCPUs (AMD EPYC).", "r²SCAN+rVV10 relaxation in VASP, 6 runs (99 to 102 atoms): 265 to 603 s each on 16 vCPUs (AMD EPYC, Intel Xeon).", "r²SCAN response to a field in VASP, 4 runs (99 to 102 atoms): 1,186 to 2,412 s each on 16 vCPUs (AMD EPYC, Intel Xeon).", "r²SCAN+rVV10 force constants in VASP, 4 runs (99 to 102 atoms): 496 to 761 s each on 16 vCPUs (AMD EPYC).", "r²SCAN+rVV10 elastic constants in VASP, 6 runs (99 to 102 atoms): 742 to 1,518 s each on 16 vCPUs (AMD EPYC, Intel Xeon).", "HSE06 levels in VASP, 4 runs (99 to 102 atoms): 193 to 289 s each on 16 vCPUs (AMD EPYC, Intel Xeon).", "r²SCAN optical spectrum in VASP, 4 runs (99 to 102 atoms): 682 to 1,298 s each on 16 vCPUs (AMD EPYC, Intel Xeon)."]}